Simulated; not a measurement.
{"formula": "Y2O3", "space_group": "Ia-3", "property": "point defect", "of": {"defect": "Na on Y's site", "site": ["Y", "8a", 0, 0, 0]}, "method": {"name": "HSE06 supercell at one k-point, with the atoms relaxed from where r²SCAN left them after a search in PBEsol, and corrected for its size, with r²SCAN's changes of energy in a larger supercell of 160 atoms", "program": "VASP 6.6.1, with our DFT code for the band gap and the permittivities, and pydefect 0.10.1 for the correction", "known_error": "This sort of defect wasn't checked systematically, but donors' levels deeper than 0.1 eV were 0.3 eV from measured ones on average, and anion vacancies' 0.5 eV; it binds localised holes less deeply than our study in r²SCAN, by up to 2 eV in the widest gaps; those tests had no larger supercell and no relaxation in the hybrid. This method failed a later check on impurities of many sorts, though it would have passed without the cases in Ge. It missed 11 of 52 measured levels, and we allowed at most a fifth. With each missed one put at a band edge, it was off by 17% of the gap on average, and a guess of mid-gap by 24%. That leaves out 54 more, which it hadn't settled or hadn't been run for. Of the 33 in hosts other than Ge it missed 2, and was off by 9%, against that guess's 24%."}, "notes": ["The remaining notes are on the crystal's structure and ground state.", "The gap in r²SCAN is typically 20 to 30% too narrow, by our tests."], "caution": "Some of these results are doubtful; see the notes after them.", "values": {"host_band_gap_eV": 5.65, "stable_charges": null, "transition_levels": [{"charges": "+3/+1", "above_valence_band_eV": null, "below_conduction_band_eV": null}, {"charges": "+1/0", "above_valence_band_eV": 0.95, "below_conduction_band_eV": 4.71}, {"charges": "0/-1", "above_valence_band_eV": 0.96, "below_conduction_band_eV": 4.69}, {"charges": "-1/-2", "above_valence_band_eV": 1.12, "below_conduction_band_eV": 4.53}], "capture_of_a_carrier": {"charge_before": -1, "captures": "electron", "zero_phonon_line_eV": 4.53, "relaxation_energy_eV": 1.3, "mean_phonon_energy_meV": 47, "huang_rhys_factor": 27.4, "classical_barrier_to_nonradiative_capture_eV": 2.01, "emission_peak_if_radiative_eV": 3.23, "emission_width_at_300_K_eV": 0.69}}, "structure": {"cell": {"a": 10.61}, "sites": [["Y", "8a", 0, 0, 0], ["Y", "24d", 0.2826, 0, 0.25], ["O", "48e", 0.0983, 0.1408, 0.6299]], "relaxed_in": "r²SCAN", "starting_structure": "a measured one from the Crystallography Open Database"}, "ground_state": {"method": "r²SCAN", "program": "our DFT code", "energy_above_hull_meV_per_atom": 0, "magnetic_order": "none"}, "notes_on_the_results": {"notes": ["Charges from +4 to −2 were calculated, in a supercell of 80 atoms whose images lie 10.6 Å apart. There, at one mean-value k-point, away from Γ, VASP relaxed 81 defect structures with PBEsol, and then, with r²SCAN, the best at each charge that the defect held. A relaxation stops, often at its first step in the second functional, once it is predicted to gain under 4 meV more in the first or 8 meV in the second, and that gain is counted. One that runs out of steps may have up to 50 meV left. The size correction (after Kumagai and Oba) uses a static permittivity of 12.8. Each of two sites of Y had its own search through the charges. The numbers here are for the site Y1, on which the defect costs least in PBEsol at a charge of −2.", "VASP then relaxed the perfect cell and eight of the defect's structures in HSE06, on the same lattice. The perfect cell's atoms moved by up to 0.01 Å, which gained 0.01 eV, and the defect's structures were given the same moves beforehand. The valence-band top is the perfect cell's highest level, moved by r²SCAN's step from its k-point to the true top, and the gap of 5.7 eV is HSE06's by our DFT code.", "With r²SCAN, VASP also relaxed the states that are stable or nearly so in a larger supercell, of 160 atoms whose images lie 15.0 Å apart, and corrected them likewise. That changed their energies by +0.01 eV at 0, −0.01 eV at −1 and 0.00 eV at −2. HSE06 wasn't run in that cell, and its energies at those charges are given the same changes.", "As the Fermi level rises through the gap, the defect's charge seems to go from +3 to +1, then 0, then −1, then −2. (+3/+1) isn't settled: at a charge of +2, a further electron may well be held like the one before it, but this method can't show by how much. Whatever that state's energy, the charges +3 and +1 cross 0.28 eV above the valence-band top and 5.37 eV below the conduction-band bottom. The charge of +1 may not be stable at all, since the state at a charge of +2 may lie lower. (+1/0) lies 0.95 eV above the valence-band top and 4.71 eV below the conduction-band bottom. (0/−1) lies 0.96 eV above the valence-band top and 4.69 eV below the conduction-band bottom. (−1/−2) lies 1.12 eV above the valence-band top and 4.53 eV below the conduction-band bottom.", "Counting from the valence-band top, the study from r²SCAN's energies, in the same gap, has (0/−1) unsettled at 0.39 eV; (−1/−2) at 1.52 eV. That study's energy at a charge of −1 isn't plain r²SCAN's, whose self-interaction tends to spread a carrier. The trapped hole's energy is taken from its orbital, as calculated in the same structure without that carrier.", "At a charge of −2, it has 6 O at 2.46 to 2.49 Å, where Y had 6 O at 2.29 Å. At a charge of −1, with one unpaired electron and 74% of the atoms' spin on one O, it has 6 O at 2.38 to 2.59 Å, where Y had 6 O at 2.29 Å. At a charge of 0, it has 6 O at 2.21 to 2.55 Å, where Y had 6 O at 2.29 Å, and lies 0.4 Å off the site, and 2 O atoms have moved 0.7 Å off their sites, and two O have formed a bond of 1.53 Å. At a charge of +1, with one unpaired electron and 90% of the atoms' spin on two O, it has 6 O at 2.18 to 2.53 Å, where Y had 6 O at 2.29 Å, and lies 0.5 Å off the site, and one O atom has moved 1.2 Å off its site, and two O have formed a bond of 1.34 Å. At a charge of +3, with three unpaired electrons and 81% of the atoms' spin on four O, it has 5 O at 2.16 to 2.32 Å, where Y had 6 O at 2.29 Å (of which 1 O is now 2.82 Å away), and lies 0.6 Å off the site, and one O atom has moved 1.1 Å off its site, and two O have formed a bond of 1.33 Å.", "At a charge of +2, +4 and −1 the run of a structure that isn't among the stable ones in r²SCAN didn't finish soundly, and is left out.", "The defect's own relaxation in HSE06 gained 0.94 eV at +3, 0.29 eV at +1, 0.04 eV at 0, 0.01 eV at −1 and 0.01 eV at −2. With self-interaction taken out, the study in r²SCAN traps a hole 1.52 eV from the valence-band top, at a charge of −1. Methods can differ by half an eV or more on such a carrier, even on one structure.", "At a charge of −1 the defect can capture an electron from the conduction-band bottom, which frees 4.53 eV. The atoms then move, by 2.7 amu^½ Å in mass-weighted distance, and give 1.30 eV to phonons, so the emission peaks at 3.23 eV. Of that relaxation, 0.33 eV is the correction for the cell's size, mostly for the ions' polarisation beyond it. The motion and its forces are only those within the cell. By the forces that set off that motion, the phonons' mean energy is 47 meV, and so the Huang–Rhys factor is 27. That makes the band 0.58 eV wide at half its height in the cold, and 0.69 eV at 300 K. The two states' parabolas cross 2.0 eV up, which is the classical barrier to capture without light. Any error in HSE06's gap passes into these energies. Stiff modes rule the phonons' mean energy, so the Huang–Rhys factor is a lower bound. In our one test, HSE06 put the emission of C in GaN 0.6 eV too low.", "The levels on the other site are only for information, and are from r²SCAN's energies in the first supercell, counted from HSE06's valence-band top. On Y2 it costs 0.09 eV more in mid-gap, and has (0/−1) unsettled at 0.92 eV; (−1/−2) at 1.60 eV.", "Each charge's spin was chosen at a k-point that splits degenerate levels, and in PBEsol unless another came close there, so a higher one may be the true one. This Na has no valence electron left to give once the defect's charge is −2, so at 0 the further holes are on the host's atoms. Only the nearest neighbours are listed, so longer bonds may be left out. An element's sites are numbered in the order in which the structure lists them.", "The charges 0 and −1 are stable by 0.08 eV at most, which is within this method's error, so they may not all be stable. HSE06 often makes so wide a gap too narrow, by a few tenths of an eV or, in the widest, by over 2 eV, so levels may lie further from one edge or both than is given, and one just inside the true gap may be missed.", "This defect has no settled list of stable charges in HSE06 or DD-RSH-CAM, so the functionals aren't compared on those, or on whether it has donor or acceptor levels. The one level that can be compared is (−1/−2): r²SCAN, HSE06 and DD-RSH-CAM put it 27%, 20% and 35% of the way up their gaps, and differ by 15% of the gap. Levels that aren't settled in r²SCAN, HSE06 or DD-RSH-CAM are left out of this comparison, and the functionals may differ more on those. These results aren't independent: each hybrid starts from r²SCAN's structures and spins and tries no other charge, and r²SCAN takes HSE06's band edges.", "Across a series of dopants on Y's site in this crystal, r²SCAN, HSE06 and DD-RSH-CAM mostly agree on the trend of the levels that all three give as values. Among 10 dopants, 11 pairs of those levels have the same charges and lie at least 5% of the gap apart in some functional, and all three put 9 of these pairs in the same order. That leaves out any level that one of them doesn't settle, on which they may agree less. On whether a dopant can turn positive, negative, both or neither anywhere in the gap, they agree for 6 of the 8 whose stable charges all three give.", "The remaining notes are on the crystal's structure and ground state.", "Only estimates put some other structures of this formula higher, so one may still be lower. They rest partly on a stored DFT result in ABINIT's r²SCAN, shifted by a fit to the scale of our DFT code's r²SCAN, and partly on structures that a learned potential relaxed, and DFT didn't."]}, "run_times": {"this_property": ["Our DFT code, r²SCAN single point (40 atoms, 3×3×3 k-mesh): 11 s on 4 vCPUs (Intel Xeon 6975P-C).", "Our DFT code, HSE06 single point with band energies (40 atoms, 2×2×2 k-mesh, bands at 2 k-points): 1.7 min on 16 vCPUs (AMD EPYC).", "Our DFT code, r²SCAN single point with band energies (40 atoms, 32 k-points, bands at 4 k-points): 79 s on 4 vCPUs (AMD EPYC 7R43).", "Our DFT code, r²SCAN DFPT Γ-point phonons, permittivity and Born charges with their ground state (40 atoms, 3×3×3 k-mesh, further k-points of its own for the field's response): 6 s on one H100 GPU.", "pydefect, finite-size charge corrections, 95 runs: 2 to 7 s each on 4 vCPUs, summing to 4.2 min.", "Its runs, timed or not, include those on the perfect crystal, and the semilocal search for the defect's structures."]}}